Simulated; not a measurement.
{"formula": "C6H7BrO3", "space_group": "P2_12_12_1", "property": "point defect", "of": {"defect": "Br vacancy"}, "method": {"name": "HSE06 supercell at one k-point, with the atoms held where r²SCAN+rVV10 left them after a search in PBEsol, and corrected for its size", "program": "VASP 6.6.1, with our DFT code for the band gap and the permittivities, and pydefect 0.10.1 for the correction", "known_error": "Seven anion vacancies' levels were 0.5 eV from measured ones on average."}, "notes": ["Charges from +3 to −1 were calculated, in a supercell of 136 atoms whose images lie 10.5 Å apart. There, at one mean-value k-point, away from Γ, VASP relaxed eight defect structures with PBEsol, and then, with r²SCAN+rVV10, the best at each charge that the defect held. A relaxation stops, often at its first step in the second functional, once it is predicted to gain under 4 meV more in the first or 8 meV in the second, and that gain is counted. One that runs out of steps may have up to 50 meV left. The size correction (after Kumagai and Oba) uses a static permittivity of 3.1 to 4.1 by axis.", "The remaining notes are on the crystal's structure and ground state.", "In a crystal of molecules, the gap in r²SCAN+rVV10 was typically 35 to 45% narrower than by G₀W₀ in our tests."], "caution": "Some of these results are doubtful; see the notes after them.", "values": {"host_band_gap_eV": 5.37, "stable_charges": [1, 0, -1], "transition_levels": [{"charges": "+1/0", "above_valence_band_eV": 0.78, "below_conduction_band_eV": 4.59}, {"charges": "0/-1", "above_valence_band_eV": 4.05, "below_conduction_band_eV": 1.32}]}, "structure": {"cell": {"a": 6.341, "b": 8.372, "c": 12.366}, "sites": [["C", "4a", 0.0235, 0.1794, 0.1755], ["C", "4a", 0.0422, 0.5949, 0.4089], ["C", "4a", 0.1025, 0.4437, 0.8282], ["C", "4a", 0.1147, 0.7229, 0.2307], ["C", "4a", 0.1725, 0.3553, 0.7331], ["C", "4a", 0.2374, 0.4643, 0.9278], ["H", "4a", 0.0653, 0.9589, 0.6573], ["H", "4a", 0.0922, 0.2513, 0.3917], ["H", "4a", 0.0552, 0.3065, 0.6779], ["H", "4a", 0.1363, 0.8533, 0.23], ["H", "4a", 0.1842, 0.2231, 0.1806], ["H", "4a", 0.1672, 0.3969, 0.9949], ["H", "4a", 0.1613, 0.6483, 0.0226], ["O", "4a", 0.0158, 0.6733, 0.132], ["O", "4a", 0.1795, 0.5268, 0.7352], ["O", "4a", 0.2369, 0.6296, 0.9536], ["Br", "4a", 0.1533, 0.0412, 0.9791]], "relaxed_in": "r²SCAN+rVV10", "starting_structure": "a measured one from the Crystallography Open Database"}, "ground_state": {"method": "r²SCAN+rVV10", "program": "our DFT code", "energy_above_hull_meV_per_atom": 347, "magnetic_order": "none"}, "notes_on_the_results": {"notes": ["VASP then ran HSE06 on three of the defect's structures and on the perfect cell, with the atoms held. Those are the states that were stable in r²SCAN or might become so, and the hybrid hasn't tested any other charge. The valence-band top is the perfect cell's highest level, moved by r²SCAN's step from its k-point to the true top, and the gap of 5.4 eV is HSE06's by our DFT code.", "As the Fermi level rises through the gap, the defect's charge goes from +1 to 0, then −1. (+1/0) lies 0.78 eV above the valence-band top and 4.59 eV below the conduction-band bottom. (0/−1) lies 4.05 eV above the valence-band top and 1.32 eV below the conduction-band bottom.", "Counting from the valence-band top, the study from r²SCAN+rVV10's energies, in the same gap, has (+1/0) at 0.80 eV; (0/−1) at 3.95 eV.", "At a charge of +1, its nearest C (at first 1.91 Å away) moves about 0.3 Å outwards. At a charge of 0, with one unpaired electron and 72% of the atoms' spin on one C, its nearest C (at first 1.91 Å away) moves about 0.05 Å outwards. At a charge of −1, its nearest C (at first 1.91 Å away) moves by under 0.05 Å on average.", "At a charge of +1, HSE06 leaves a force of 1.0 eV/Å, net of any in the perfect cell, on an atom, so that state might gain up to some tenths of an eV by relaxing.", "HSE06 often makes so wide a gap too narrow, by a few tenths of an eV or, in the widest, by over 2 eV, so levels may lie further from one edge or both than is given, and one just inside the true gap may be missed.", "The remaining notes are on the crystal's structure and ground state.", "Its volume ends 5% smaller than in the measured structure from which it began. The calculation leaves out thermal and zero-point expansion."]}, "run_times": {"this_property": ["Our DFT code, r²SCAN single point, 2 runs (68 atoms): 13 s (18 k-points) and 17 s (72 k-points) on 16 vCPUs.", "Our DFT code, r²SCAN single point with band energies, 3 runs (68 atoms): from 9 s (18 k-points, bands at 4 k-points) to 26 s (18 k-points, bands at 36 k-points) on 16 vCPUs (AMD EPYC), summing to 53 s.", "Our DFT code, HSE06 single point (68 atoms, 12 k-points): 82 s on 32 vCPUs (Intel Xeon).", "Our DFT code, r²SCAN DFPT Γ-point phonons, permittivity and Born charges with their ground state (68 atoms, 18 k-points, further k-points of its own for the field's response): 2.6 min on 16 vCPUs (AMD EPYC).", "pydefect, finite-size charge corrections, 10 runs: 2 to 4 s each on 4 vCPUs (AMD EPYC), summing to 26 s.", "Its runs, timed or not, include those on the perfect crystal, and the semilocal search for the defect's structures."]}}